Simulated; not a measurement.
{"formula": "HfTi4Zn", "space_group": "P4/mmm", "property": "Bader charges", "method": {"name": "r²SCAN, with Bader's analysis of the density", "program": "our DFT code", "known_error": "In our tests on over 100 crystals, our DFT code's and VASP's mean charges of an element differed by 0.01 e in the median, and by about 0.3 e at most, in perchlorates, where our DFT code's match a calculation with all the electrons."}, "notes": ["Sites are numbered by element in the order of the structure's list, and are given only where an element's atoms differ by 0.05 e or more.", "A Bader charge is not an oxidation state: in a salt it's usually smaller, and in an alloy it also counts how the atoms share the space.", "Our own script averages the atoms' charges, and gives any maximum of the density on a bond between two like atoms of a non-metal or metalloid to those atoms.", "Electrons between the atoms, as in an electride, count as an atom's unless the density has a maximum there.", "The values leave out spin–orbit coupling."], "values": {"mean_charges_e": {"Hf": -0.38, "Ti": 0.38, "Zn": -1.14}, "charges_of_unlike_sites_e": {"Ti1": 0.32, "Ti2": 0.44}, "mean_basin_volumes_Å3": {"Hf": 23.5, "Ti": 15.6, "Zn": 19.5}}, "structure": {"cell": {"a": 2.997, "c": 11.726}, "sites": [["Hf", "1a", 0, 0, 0], ["Ti", "2g", 0, 0, 0.3506], ["Ti", "2h", 0.5, 0.5, 0.1885], ["Zn", "1d", 0.5, 0.5, 0.5]], "relaxed_in": "r²SCAN", "starting_structure": "a calculated one from the Alexandria database"}, "ground_state": {"method": "r²SCAN", "program": "our DFT code", "energy_above_hull_meV_per_atom": 67, "magnetic_order": "none"}, "run_times": {"this_property": ["Our DFT code, r²SCAN single point with Bader charges (6 atoms, 864 k-points): 21 s on 4 vCPUs (AMD EPYC)."]}}